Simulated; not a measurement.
{"property": "capture of carriers at a defect's level", "host": "germanium", "formula": "Ge", "space_group": "Fd-3m", "defect": "C on a site of Ge next to P on a site of Ge", "symbol": "C_Ge–P_Ge", "level": "(0/-1)", "series": ["Capture at the levels of C_Ge–P_Ge in germanium", "Capture at the (0/-1) level of C_Ge in germanium, alone and with a neighbouring defect", "Capture at the (0/-1) level of P_Ge in germanium, alone and with a neighbouring defect"], "method": "Every value is calculated by DFT, and not measured, in our plane-wave PAW DFT code. Each is under its method's name: the screened hybrid HSE06; DD-r²SCAN, which is r²SCAN with a share of 1/ε∞ = 0.065 of unscreened exact exchange; the middle-range hybrid HISS; or plain r²SCAN, whose gap is too narrow. The cell has 216 sites, on the measured lattice (at 298 K, doi:10.1107/S0021889875010965), with a shifted 2×2×2 k-mesh and smooth cutoffs centred on 390 eV (HSE06, DD-r²SCAN, HISS and r²SCAN). The defect's runs and the band edges take large frozen cores for Ge. Each charge's start came from a search of many sites, shapes and spins in r²SCAN and HSE06, on an earlier build. HSE06 relaxed those starts. To find two states that a downhill path joins, one charge's structure is then given the other charge and relaxed. Each method relaxed both states at those spins, and followed each along the line through the minima, with closed shells kept unpolarised. Lower electronic states were searched for at both minima's structures, and not at the other points. The points take a looser SCF tolerance than the default, which moved a test's energy by under 0.2 meV. Where the carrier leaves its orbital on the defect, the difference of the two curves is extended as a straight line. Levels have Kumagai and Oba's correction (Phys. Rev. B 89, 195205), and count from that method's own band edges. Cross-sections follow Alkauskas, Yan and Van de Walle (Phys. Rev. B 90, 075202), on each method's anharmonic curves. All take HSE06's electron–phonon coupling with the bands within 26 meV of the edge, uncorrected for the cell's charge, and a point charge's Sommerfeld factor at HSE06's harmonic mean mass. That analysis is by our own code. There is no spin–orbit coupling, dispersion term, vibrational entropy or narrowing of the gap by vibrations.", "lab_check": {"result": "This kind missed most of the marks that were set before it was compared with measurements. Only its levels passed. The figures are HSE06's, mostly for Si, Ge and GaN, and no gate oxide or silicon nitride was checked.", "levels": "Passed in HSE06 and DD-r²SCAN, and missed in the other two. 55 of 57 were found, and missed by 0.13 eV on average (10% of the gap), and by up to 0.67. DD-r²SCAN's missed by 0.13, HISS's by 0.18 and r²SCAN's by 0.28. Differences within a host missed by 0.14 eV, which is 90% of their mean size, though those over 0.2 eV had the right sign in 93% of pairs. The only three in oxides (Ga₂O₃ and ZnO) were all about 0.4 eV too shallow (34 to 71% of their depth). HSE06's gaps of GaN and AlN are 8% too narrow, and the other hybrids' 5 to 16% too wide. Oxides' gaps may be further off.", "relaxation_energies": "Missed. 20 were too large by 0.17 eV on average (53% of the measured mean), as an offset and not a factor, and the other hybrids' were larger still. In GaN about 0.07 eV of that comes from how the measured ones are defined. Changes within a host were good to 28%, and those over 0.1 eV had the right sign in 96% of pairs. Ten phonon energies were 37% too low, largely as they leave out the ions beyond the cell.", "light": "Missed. All 16 energies were too low, by 0.45 eV on average (17%; DD-r²SCAN's missed by 12% and HISS's by 11%) and by up to 1.3 in ZnO, though changes over 0.2 eV within a host all had the right sign. Ten widths in GaN were within 11% on average, but their order was unreliable.", "cross_sections": "Missed badly. 30 of 44 got a value. The 16 that release under three times their relaxation energy were off by a median factor of 10, and by up to 10⁵. The other 14 were off by a median factor of about 6,000, and by up to 10¹⁰ or more, nearly all too low, as were all 7 at attractive centres.", "barriers": "Missed. The cross-sections' own had a value for only 11, which missed by 0.02 eV on average, or as much as their size. Of the 16 classical barriers on the curves, 8 were under 0.1 eV, and the rest were 0.12 to 2.3 eV. So a high barrier or a small cross-section here doesn't show that the real capture is slow."}, "known_error": "A random sample, of 69 levels of 25 defects, was repeated in HSE06 in a cell about twice as large, at one k-point. In gaps over 2 eV the levels moved by 0.3% of the gap on average, the relaxation energies by 1.5% of their mean and the barriers by 5% of theirs. In narrower gaps those were 1.3%, 7% and 27%, the last mostly in a few cases. Cross-sections typically moved under twofold, but at worst by over 10⁵ (in Ge). By the later, fuller set of those repeats, about one in nine distances between the minima, and one in seven Huang–Rhys factors, moved by 10% or more. Searching 26 crossings in all coordinates changed their barriers by about 20% of their mean, and lowered 5 by over 0.1 eV. In a small cell, VASP's HSE06 repeated 172 sums of the two relaxation energies to 0.3% of their mean in the wider gaps, and to 0.5% in the narrower. In one more it ended in another electronic state, and was 55% higher. A barrier that rests on an extended curve is rough. Searching 61 defects again, with three times the random moves, found a lower state at 7 of their 183 stable charges (4%).", "definitions": "Q is the mass-weighted distance along the straight line from the higher charge's minimum (x = 0) to the lower's (x = 1). A charge's relaxation energy is its energy at the other's structure above its own minimum. Its phonon energy is from the cell's curvature along Q about that minimum, and its Huang–Rhys factor counts the phonons in its relaxation. A barrier on the curves is the least classical energy at which the two states meet, with the carrier at its band's edge. Tunnelling or a crossing off the line can make a real activation energy far lower, and a repulsive centre's field adds to it. Marcus's is (released − λ)²/4λ, for the mean relaxation energy λ, where the two are within twofold. A capture is inverted if it releases more than the final charge's relaxation energy. Light's energies are vertical ones, between the level and that band's edge. They're given where they lie in the gap and both charges keep the carrier on the defect, and don't show that it glows. A width is at half height, for a Gaussian. It takes one vibration along the line for all those in the cell, and so is narrower than they would give wherever soft and stiff ones both take part. A cross-section is for direct capture by many phonons alone, into one final structure, and is the coefficient over √(3kT/m), with the density-of-states mass. It leaves out capture through excited or hydrogen-like states, other vibrations, Auger capture and light, so a real one can be far larger. The carrier is taken to be in its band, though many oxides trap holes by themselves. A host's atom between the sites, with an empty site beside it, has sometimes just swung aside by about 1 Å, with its bonds whole. A small v is a vacancy.", "notes_with_values_in_HSE06_unless_they_name_another_method": ["Some of these results are doubtful; see the notes after them."], "band_gap_eV": {"HSE06": 0.79, "DD-r²SCAN": 0.7, "HISS": 1.06, "r²SCAN": 0.45}, "level_above_valence_band_eV": {"HSE06": 0.58, "DD-r²SCAN": 0.56, "HISS": 0.85, "r²SCAN": 0.4}, "distance_between_the_minima_u½Å": {"HSE06": 1.51, "DD-r²SCAN": 1.42, "HISS": 1.54, "r²SCAN": 1.34}, "longest_move_of_an_atom_Å": {"HSE06": 0.15, "DD-r²SCAN": 0.15, "HISS": 0.11, "r²SCAN": 0.15}, "states": [{"charge": 0, "net_spin_μB": 1, "structure_in_HSE06": "One C lies 0.59 Å from a 4-fold site of Ge, with 3 Ge at 1.99 Å. One P lies on a 4-fold site of Ge, with 3 Ge at 2.37 Å and 1 C at 3.02 Å. Those two atoms are 3.02 Å apart.", "relaxation_energy_eV": {"HSE06": 0.13, "DD-r²SCAN": 0.13, "HISS": 0.16, "r²SCAN": 0.11}, "phonon_energy_meV": {"HSE06": 22, "DD-r²SCAN": 23, "HISS": 24, "r²SCAN": 22}, "Huang_Rhys_factor": {"HSE06": 6.1, "DD-r²SCAN": 5.6, "HISS": 7.0, "r²SCAN": 4.8}}, {"charge": -1, "net_spin_μB": 0, "structure_in_HSE06": "One C lies 0.74 Å from a 4-fold site of Ge, with 3 Ge at 1.93 Å. One P lies on a 4-fold site of Ge, with 3 Ge at 2.36 Å. Those two atoms are 3.20 Å apart.", "relaxation_energy_eV": {"HSE06": 0.13, "DD-r²SCAN": 0.12, "HISS": 0.17, "r²SCAN": 0.1}, "phonon_energy_meV": {"HSE06": 23, "DD-r²SCAN": 23, "HISS": 25, "r²SCAN": 22}, "Huang_Rhys_factor": {"HSE06": 5.8, "DD-r²SCAN": 5.2, "HISS": 6.7, "r²SCAN": 4.3}}], "electron_capture": {"reaction": "C_Ge–P_Ge(0) + e⁻ → C_Ge–P_Ge(-1)", "centre": "neutral", "energy_released_eV": {"HSE06": 0.21, "DD-r²SCAN": 0.14, "HISS": 0.22, "r²SCAN": 0.05}, "barrier_rests_on_an_extended_curve_in": "HSE06 and DD-r²SCAN", "barrier_on_the_curves_eV": {"HSE06": 0.01, "DD-r²SCAN": 0.0, "HISS": 0.0, "r²SCAN": 0.01}, "Marcus's_barrier_eV": {"HSE06": 0.01, "DD-r²SCAN": 0.0, "HISS": 0.0, "r²SCAN": 0.01}, "emitted_light_eV": {"HSE06": 0.08}, "absorbed_light_that_frees_the_carrier_eV": {"HSE06": 0.34, "DD-r²SCAN": 0.27, "HISS": 0.38, "r²SCAN": 0.16}, "direct_multiphonon_cross_section_at_300_K_cm²": {"HSE06": 9e-15, "DD-r²SCAN": 9.1e-15, "HISS": 8.8e-15, "r²SCAN": 3.7e-15}, "its_range_among_the_hybrids_in_decades": 0.0, "in_HSE06": {"coupling_eV_per_u½Å": 0.021, "coupling_taken_at": "C_Ge–P_Ge(-1)", "Sommerfeld_factor_at_300_K": 1.0, "coefficient_at_300_K_cm³_per_s": 2.3e-07, "cross_section_cm²": {"150 K": 1.2e-14, "450 K": 7.1e-15}, "its_activation_energy_near_300_K_eV": -0.01}}, "hole_capture": {"reaction": "C_Ge–P_Ge(-1) + h⁺ → C_Ge–P_Ge(0)", "centre": "attractive", "energy_released_eV": {"HSE06": 0.58, "DD-r²SCAN": 0.56, "HISS": 0.85, "r²SCAN": 0.4}, "barrier_rests_on_an_extended_curve_in": "HSE06, DD-r²SCAN, HISS and r²SCAN", "barrier_on_the_curves_eV": {"HSE06": "0.4 to 0.7, by where the extension begins", "DD-r²SCAN": 0.48, "HISS": 1.23, "r²SCAN": 0.2}, "Marcus's_barrier_eV": {"HSE06": 0.38, "DD-r²SCAN": 0.38, "HISS": 0.69, "r²SCAN": 0.22}, "emitted_light_eV": {"HSE06": 0.45, "DD-r²SCAN": 0.43, "HISS": 0.68, "r²SCAN": 0.29}, "its_width_at_0_K_eV": {"HSE06": 0.13, "DD-r²SCAN": 0.13, "HISS": 0.15, "r²SCAN": 0.12}, "absorbed_light_that_frees_the_carrier_eV": {"HSE06": 0.71, "DD-r²SCAN": 0.69, "HISS": 1.01}, "doubts_on_the_cross_section": "An attractive centre often captures much faster through its hydrogen-like states.", "direct_multiphonon_cross_section_at_300_K_cm²": {"DD-r²SCAN": 1.3e-18, "HISS": 3.6e-23, "r²SCAN": 4.2e-16}, "its_range_among_the_hybrids_in_decades": 4.6, "in_HSE06": {"coupling_eV_per_u½Å": 0.043, "coupling_taken_at": "C_Ge–P_Ge(-1)", "Sommerfeld_factor_at_300_K": 3.2}}, "agreement_between_methods": {"the_level_lies": {"in the gap's upper half": "HSE06, DD-r²SCAN, HISS and r²SCAN"}, "the_lower_barrier_on_the_curves_is": {"the electron's": "DD-r²SCAN, HISS and r²SCAN"}, "the_electron's_capture_is": {"inverted": "HSE06, DD-r²SCAN and HISS", "not inverted": "r²SCAN"}, "the_hole's_capture_is": {"inverted": "HSE06, DD-r²SCAN, HISS and r²SCAN"}, "range_of_λ_among_the_hybrids_as_percent_of_its_mean": 29}, "atoms_in_HSE06": {"orbital_that_takes_the_carrier": "By Löwdin's projections at x = 0.5 and one k-point, which can make like atoms differ, it has 47% on C1 (mostly p) and 7% on P1 (mostly p), and 9% on the half of the atoms that is furthest from the defect.", "bonds_and_near_distances_that_change_most_Å_from_0_to_-1": ["Ge3–C1 1.994 → 1.931", "Ge2–C1 1.994 → 1.931", "Ge1–C1 1.994 → 1.931", "Ge8–Ge3 2.464 → 2.448", "Ge2–Ge7 2.464 → 2.448", "Ge1–Ge9 2.464 → 2.448"], "columns": "atom | place at x = 0, in Å from the defect's middle | move to x = 1, in Å | moments at x = 0 and 1, in μB", "nearest_atoms": ["C1 | -0.87 0.87 -0.87 | -0.09 0.09 -0.09 | 0.54 0.00", "P1 | 0.87 -0.87 0.87 | 0.02 -0.02 0.02 | 0.07 0.00", "Ge1 | 0.60 1.82 -1.82 | -0.05 -0.01 0.01 | 0.03 0.00", "Ge2 | -1.82 1.82 0.60 | 0.01 -0.01 -0.05 | 0.03 0.00", "Ge3 | -1.82 -0.60 -1.82 | 0.01 0.05 0.01 | 0.03 0.00", "Ge4 | -0.40 -2.28 2.28 | 0.02 -0.01 0.01 | 0.01 0.00", "Ge5 | 2.28 0.40 2.28 | 0.01 -0.02 0.01 | 0.01 0.00", "Ge6 | 2.28 -2.28 -0.40 | 0.01 -0.01 0.02 | 0.01 0.00", "Ge7 | -3.36 3.36 -0.56 | -0.01 0.01 0.03 | 0.03 0.00", "Ge8 | -3.36 0.56 -3.36 | -0.01 -0.03 -0.01 | 0.03 0.00", "Ge9 | -0.56 3.36 -3.36 | 0.03 0.01 -0.01 | 0.03 0.00"]}, "curves_in_HSE06": {"columns": "x | Q in u½Å | the cell's energy in eV above its own minimum, of C_Ge–P_Ge(0) | of C_Ge–P_Ge(-1). Brackets mark a point that the curve leaves out, as one charge's electrons are changing their state there or before it, and a dash one that wasn't obtained.", "points": ["-5.64 | -8.53 | 2.016 | –", "-3.66 | -5.54 | 1.231 | –", "-2.21 | -3.35 | 0.562 | (0.995)", "-1.03 | -1.56 | 0.133 | (0.490)", "0.00 | 0.00 | 0.000 | 0.133", "0.25 | 0.38 | 0.008 | 0.076", "0.50 | 0.76 | 0.033 | 0.035", "0.75 | 1.13 | 0.075 | 0.009", "1.00 | 1.51 | 0.133 | 0.000", "2.00 | 3.03 | 0.531 | 0.147", "3.02 | 4.57 | (1.168) | 0.599", "4.10 | 6.21 | (1.981) | 1.381", "5.32 | 8.05 | – | 2.559"]}, "host_crystal": {"primitive_cell_Å": ["0.0000 2.8289 -2.8289", "-2.8285 -2.8288 0.0000", "0.0000 2.8289 2.8289"], "supercell_matrix": [[3, 6, 3], [3, 0, 3], [3, 0, -3]], "nearest_image_Å": 17, "means_over_directions_in_HSE06": {"optical_permittivity": 15.36, "static_permittivity": 15.4}, "masses_of_one_band_and_valley_in_HSE06": {"electron": {"density_of_states": 0.21, "harmonic_mean": 0.12}, "hole": {"density_of_states": 0.39, "harmonic_mean": 0.077}}}, "notes_on_the_results": {"notes_with_values_in_HSE06_unless_they_name_another_method": ["In the search for starts this pair at 0 lay above its separated parts at every Fermi level, so there it isn't bound, and would last only while they can't move.", "In HSE06 the range of the hole's barrier includes an extension from a point at which two orbitals seem to mix, which tends to be too high."]}, "run_times": ["HSE06 relaxation and search for lower electronic states in our DFT code, 3 runs (216 atoms): 39 to 48 s each on one H100.", "HSE06 in our DFT code: both charges' relaxations, the points of both curves, and the searches for lower electronic states (216 atoms): 445 s on one H100.", "HSE06 relaxation of the perfect supercell, and band edges in the primitive cell, in our DFT code (216 atoms): 19 s on one H200.", "HSE06 electron–phonon couplings with the band edges in our DFT code (216 atoms): 122 s on one H100.", "DD-r²SCAN in our DFT code: both charges' relaxations, the points of both curves, and the searches for lower electronic states (216 atoms): 526 s on one H100.", "DD-r²SCAN relaxation of the perfect supercell, and band edges in the primitive cell, in our DFT code (216 atoms): 21 s on one H200.", "HISS in our DFT code: both charges' relaxations, the points of both curves, and the searches for lower electronic states (216 atoms): 488 s on one H100.", "HISS relaxation of the perfect supercell, and band edges in the primitive cell, in our DFT code (216 atoms): 32 s on one H200.", "r²SCAN in our DFT code: both charges' relaxations, the points of both curves, and the searches for lower electronic states (216 atoms): 3,479 s on 32 vCPUs (AMD EPYC 9755).", "r²SCAN relaxation of the perfect supercell, and band edges in the primitive cell, in our DFT code (216 atoms): 46 s on 32 vCPUs (AMD EPYC)."]}